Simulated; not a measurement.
{"material": "amorphous Ta₆₅Bi₁₃Si₉Te₁₃ oxide", "family": "optical oxide films and glasses", "design": {"base": "Ta", "second": "Te", "second_percent": 13, "third": "Bi", "third_percent": 13, "fourth": "Si", "fourth_percent": 9}, "nominal_atomic_percent": {"Bi": 3.99, "O": 69.33, "Si": 2.76, "Ta": 19.94, "Te": 3.99}, "method": "One cell of this glass, which learned potentials quenched from the melt and DFT then relaxed. One cell's values scatter about the glass's. Springs kept the hot anions from pairing. So fast a quench leaves more disorder than a real glass has, and the composition may really crystallise or unmix. VASP then calculated the cells in r²SCAN+rVV10 at one k-point, without spin. A cell counts as relaxed if no force is over 0.15 eV/Å. A learned potential proposes how the ions follow a strain or a field, and directions in which it slides are pinned. That can leave one cell's modulus a fifth too high. The moduli are Voigt's averages, an upper bound. Neighbours are counted within 1.32 times the cation's usual distance to its three nearest anions, and their means are over the cations. The mean bond length averages each kind of bond's median. The formation energy is from the elements' crystals and molecules, whose runs had their own cutoff and k-meshes, with no correction. The electrons' responses are plain r²SCAN's. The spectrum is of independent electrons on a finer mesh, with the empty bands raised by HSE06's shift. Tauc's line is fitted where α is 30,000 to 200,000 per cm, and no gap is given where it ends well below the cells' lowest transitions. The index is at 633 nm, from ε∞ in a finite field, with that spectrum's dispersion.", "check_against_measurements": {"summary": "Against measurements on dense films and bulk glasses of oxides and oxynitrides, this method's mean error, and its root-mean-square error in a change, were: density 1% low and 5% (45 cases); Young's modulus 18% low and 21% (29 cases); index 1% high and 3% (34 cases); dielectric constant κ 3% low and 37% (76 cases); Tauc gap 13% low and 23% (31 cases, and 1 with no value). Over amorphous materials of all sorts, they were 1% high and 2% for 50 bond lengths, and 1% high and 13% for 53 coordination numbers. No formation energy or thermal conductivity was compared.", "properties": {"density": {"bar": "met", "least_change_taken_as_resolved": "12%"}, "Young's modulus": {"bar": "missed, with an error in a change of 21% (23% among films), against a bar of 11% and 64% for predicting no change", "least_change_taken_as_resolved": "26%"}, "refractive index": {"bar": "missed, with an error in a change of 4.1% among films, against a bar of 3.5% and 19% for predicting no change", "least_change_taken_as_resolved": "7%"}, "dielectric constant κ": {"bar": "missed, with an error in a change of 37% (45% among films), against a bar of 15% and 90% for predicting no change", "least_change_taken_as_resolved": "57%"}, "Tauc gap": {"bar": "missed, with an error in a change of 23%, against a bar of 9% and 39% for predicting no change", "least_change_taken_as_resolved": "26%"}, "mean bond length": {"bar": "missed, with an error in a change of 2.7% among films, against a bar of 2% and 22% for predicting no change", "least_change_taken_as_resolved": "4%"}, "mean coordination number": {"bar": "missed, with an error in a change of 13% (15% among films), against a bar of 10% and 69% for predicting no change", "least_change_taken_as_resolved": "17%"}}}, "atoms_in_the_cell": {"Bi": 4, "O": 70, "Si": 3, "Ta": 20, "Te": 4}, "density_g_per_cm3": 6.725, "youngs_modulus_gpa": 66.711, "mean_coordination": 5.032, "mean_bond_length_angstrom": 1.962, "formation_energy_ev_per_atom": -2.615, "bulk_modulus_gpa": 43.647, "shear_modulus_gpa": 26.786, "failures": [], "structure_from_the_learned_potential": {"cubic_cell_side_angstrom": 11.534, "positions_angstrom": {"Bi": [[1.344, 5.306, 1.588], [0.8, 0.603, 6.844], [8.925, 4.641, 2.813], [4.273, 10.39, 10.094]], "O": [[3.135, 8.159, 0.859], [3.946, 1.117, 10.104], [5.185, 8.481, 10.737], [0.232, 11.226, 1.072], [2.912, 1.524, 1.044], [9.388, 2.722, 3.621], [10.504, 9.09, 7.261], [0.662, 10.104, 8.984], [9.709, 8.872, 4.82], [6.918, 6.326, 6.313], [1.965, 5.565, 7.125], [7.868, 11.102, 5.0], [4.746, 1.969, 2.752], [8.429, 6.308, 10.263], [3.148, 8.23, 3.731], [0.093, 6.694, 5.11], [3.243, 5.5, 0.56], [11.325, 7.63, 9.291], [8.509, 10.858, 7.954], [6.509, 4.021, 9.502], [5.547, 2.02, 8.14], [4.273, 6.602, 6.363], [5.912, 2.351, 0.019], [3.445, 3.508, 10.198], [0.389, 9.563, 3.206], [7.495, 7.675, 1.032], [5.318, 11.163, 6.121], [10.853, 4.945, 6.962], [0.514, 6.235, 11.445], [4.871, 11.043, 0.59], [0.561, 2.815, 6.791], [6.115, 10.956, 9.385], [2.303, 7.559, 9.913], [1.263, 0.684, 10.267], [1.091, 0.497, 4.623], [10.116, 0.054, 5.914], [10.761, 4.214, 1.684], [8.477, 4.614, 7.785], [7.841, 9.326, 10.573], [1.548, 8.226, 7.392], [0.389, 1.946, 2.388], [9.857, 10.886, 10.471], [9.944, 3.65, 9.522], [0.943, 7.291, 2.47], [4.323, 8.517, 7.901], [5.77, 6.161, 11.2], [2.969, 0.917, 7.343], [8.187, 3.816, 0.108], [5.324, 8.44, 5.119], [0.829, 3.06, 0.073], [6.963, 3.564, 2.529], [7.955, 1.27, 10.375], [4.456, 2.527, 5.391], [8.927, 5.107, 4.976], [9.904, 1.888, 0.609], [9.956, 0.266, 3.431], [2.563, 10.747, 2.389], [9.784, 7.073, 2.741], [5.268, 4.914, 4.268], [2.665, 5.679, 4.15], [10.755, 1.352, 8.347], [0.602, 8.945, 11.437], [7.029, 1.996, 4.736], [5.15, 10.944, 3.424], [7.201, 9.161, 3.304], [6.765, 7.611, 8.694], [4.013, 6.095, 9.193], [7.3, 9.112, 6.413], [9.185, 2.411, 6.356], [5.258, 7.089, 2.722]], "Si": [[0.778, 7.546, 10.59], [11.162, 2.714, 1.177], [0.24, 8.759, 8.196]], "Ta": [[5.144, 2.716, 9.914], [10.98, 7.899, 3.787], [0.099, 10.743, 10.818], [4.22, 6.545, 4.379], [3.991, 6.792, 11.04], [0.202, 0.134, 3.033], [4.098, 0.278, 2.038], [3.026, 7.064, 7.899], [7.99, 10.986, 9.696], [6.969, 7.625, 10.666], [2.182, 8.789, 2.316], [6.19, 10.108, 4.731], [8.882, 1.386, 4.789], [5.738, 3.096, 3.858], [8.294, 4.534, 9.836], [5.967, 7.824, 7.01], [9.155, 10.035, 6.278], [2.353, 2.046, 10.935], [4.619, 1.271, 6.707], [10.352, 3.009, 7.725]], "Te": [[8.867, 6.024, 6.57], [0.834, 4.944, 5.759], [7.137, 7.354, 2.819], [7.872, 2.007, 0.621]]}}, "structure_relaxed_by_dft": {"cubic_cell_side_angstrom": 11.506, "positions_angstrom": {"Bi": [[1.411, 5.26, 1.651], [0.796, 0.577, 6.84], [8.896, 4.631, 2.801], [4.23, 10.386, 10.055]], "O": [[3.123, 8.15, 0.846], [3.934, 1.133, 10.067], [5.164, 8.476, 10.72], [0.217, 11.203, 1.059], [2.87, 1.535, 1.012], [9.43, 2.747, 3.686], [10.431, 8.975, 7.242], [0.612, 10.043, 8.933], [9.676, 8.828, 4.786], [6.861, 6.249, 6.353], [1.988, 5.464, 7.103], [7.858, 11.074, 4.998], [4.677, 2.022, 2.724], [8.432, 6.332, 10.221], [3.161, 8.242, 3.714], [0.097, 6.635, 5.113], [3.31, 5.503, 0.623], [11.281, 7.56, 9.298], [8.498, 10.819, 7.932], [6.489, 4.049, 9.499], [5.564, 2.039, 8.12], [4.245, 6.592, 6.299], [5.88, 2.351, 0.029], [3.417, 3.529, 10.149], [0.375, 9.521, 3.188], [7.528, 7.642, 1.032], [5.314, 11.133, 6.121], [10.832, 4.934, 6.985], [0.565, 6.186, 11.452], [4.824, 11.015, 0.589], [0.542, 2.821, 6.757], [6.084, 10.949, 9.326], [2.302, 7.508, 9.879], [1.298, 0.636, 10.199], [1.097, 0.468, 4.622], [10.117, 0.034, 5.914], [10.763, 4.221, 1.741], [8.447, 4.554, 7.776], [7.783, 9.376, 10.613], [1.504, 8.128, 7.372], [0.404, 1.937, 2.398], [9.818, 10.88, 10.448], [9.94, 3.664, 9.54], [0.962, 7.258, 2.472], [4.289, 8.483, 7.856], [5.789, 6.162, 11.162], [2.968, 0.977, 7.321], [8.149, 3.804, 0.135], [5.358, 8.404, 5.063], [0.785, 3.03, 0.062], [6.991, 3.431, 2.476], [7.929, 1.326, 10.329], [4.477, 2.563, 5.371], [8.892, 5.104, 4.99], [9.835, 1.911, 0.676], [9.925, 0.266, 3.423], [2.509, 10.761, 2.396], [9.77, 6.985, 2.746], [5.355, 4.936, 4.197], [2.723, 5.649, 3.976], [10.765, 1.375, 8.37], [0.612, 8.915, 11.412], [7.016, 1.972, 4.711], [5.106, 10.984, 3.428], [7.148, 9.241, 3.191], [6.761, 7.66, 8.67], [4.023, 6.058, 9.165], [7.29, 9.069, 6.362], [9.119, 2.369, 6.403], [5.286, 7.112, 2.667]], "Si": [[0.783, 7.497, 10.588], [11.122, 2.716, 1.204], [0.199, 8.674, 8.179]], "Ta": [[5.129, 2.743, 9.882], [10.964, 7.834, 3.783], [0.094, 10.712, 10.773], [4.241, 6.549, 4.305], [3.998, 6.785, 11.017], [0.207, 0.12, 3.026], [4.051, 0.314, 2.023], [3.006, 7.003, 7.871], [7.959, 11.005, 9.671], [6.967, 7.647, 10.635], [2.167, 8.788, 2.304], [6.171, 10.113, 4.695], [8.878, 1.377, 4.798], [5.724, 3.09, 3.837], [8.278, 4.542, 9.849], [5.933, 7.805, 6.981], [9.125, 9.982, 6.258], [2.318, 2.062, 10.869], [4.633, 1.289, 6.688], [10.299, 3.016, 7.74]], "Te": [[8.79, 5.996, 6.586], [0.805, 4.86, 5.78], [7.149, 7.413, 2.817], [7.81, 1.994, 0.646]]}}, "run_times": ["melt and quench on the learned potential PET-MAD-S 1.6 (with VASP's single points, to correct its pressure), 6 runs (98 to 101 atoms): 4,849 to 5,463 s each on 4 vCPUs (Intel Xeon).", "r²SCAN+rVV10 relaxation in VASP, 6 runs (98 to 101 atoms): 441 to 2,024 s each on 16 vCPUs (AMD EPYC, Intel Xeon).", "r²SCAN response to a field in VASP, 4 runs (98 to 101 atoms): 1,974 to 2,741 s each on 16 vCPUs (AMD EPYC, Intel Xeon).", "r²SCAN response to a field in VASP (again, by damped steps, as the Born charges had missed their sum rule), 4 runs (98 to 101 atoms): 2,801 to 4,637 s each on 16 vCPUs (AMD EPYC).", "r²SCAN+rVV10 force constants in VASP, 4 runs (98 to 101 atoms): 495 to 731 s each on 16 vCPUs (AMD EPYC, Intel Xeon).", "r²SCAN+rVV10 elastic constants in VASP, 6 runs (98 to 101 atoms): 940 to 1,422 s each on 16 vCPUs (AMD EPYC, Intel Xeon).", "HSE06 levels in VASP, 4 runs (98 to 101 atoms): 266 to 378 s each on 16 vCPUs (AMD EPYC, Intel Xeon).", "r²SCAN optical spectrum in VASP, 4 runs (98 to 101 atoms): 706 to 853 s each on 16 vCPUs (AMD EPYC, Intel Xeon)."]}